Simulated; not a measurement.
{"formula": "AsI3", "space_group": "R-3", "property": "the gap in a hybrid made for molecules, with unscreened exchange at long range", "method": {"name": "a long-range corrected hybrid, starting from the crystal as relaxed in r²SCAN+rVV10", "program": "dft", "settings": {"hybrid": "CAM-B3LYP"}, "run_in": "CAM-B3LYP", "as_run": ["The DFT code calculated the crystal as relaxed in r²SCAN+rVV10, with no atom moved, in CAM-B3LYP, which has 19% exact exchange at short range and 65% at long range, with parameters fitted to molecules."], "in_general": "CAM-B3LYP (Yanai et al., 2004) and LC-ωPBE (Vydrov and Scuseria, 2006) lack a crystal's screening. Spin–orbit coupling and zero-point motion are left out. Allowing for those, in our tests CAM-B3LYP's gaps were 1 to 3 eV too wide in semiconductors and main-group oxides, and LC-ωPBE's 4 to 5, reaching 5 and 7 with partly filled d shells. CAM-B3LYP was within about 1 eV in alkali halides and alkaline-earth fluorides. The DFT code gives the levels and the moments. Our own scripts find the band edges, taking levels between the k-mesh's points from a like hybrid of shorter range.", "caveats": ["Spin–orbit coupling, which is left out, may narrow this gap. In our tests on 207 iodides, pooled over methods from PBE and r²SCAN to hybrids and G₀W₀, it took 0.2 eV off the gap in the median, and up to 0.5."]}, "notes": ["The DFT code calculated the crystal as relaxed in r²SCAN+rVV10, with no atom moved, in CAM-B3LYP, which has 19% exact exchange at short range and 65% at long range, with parameters fitted to molecules."], "values": {"band_gap_by_CAM-B3LYP_in_eV": 5.33}, "structure": {"cell": {"a": 7.156, "c": 20.419}, "sites": [["As", "6c", 0, 0, 0.1824], ["I", "18f", 0.0055, 0.3251, 0.7495]], "relaxed_in": "r²SCAN+rVV10", "starting_structure": "a measured one from the Crystallography Open Database"}, "notes_on_the_results": {"notes": ["Band gap (CAM-B3LYP): 5.33 eV, indirect, from a point near k = (0, 0.2, 1) to a point near k = (0.24, −0.1, 0.24). At their nearest, the two edges' k-points lie 0.27 Å⁻¹ apart. The least direct gap is 5.41 eV, at the zone-boundary point k = (0, 0, 1.5). Spin–orbit coupling, which is left out, may narrow this gap. In our tests on 207 iodides, pooled over methods from PBE and r²SCAN to hybrids and G₀W₀, it took 0.2 eV off the gap in the median, and up to 0.5. r²SCAN+rVV10's own gap is 2.33 eV, from a point near k = (0.19, −0.11, 0.67) to a point near k = (0.24, −0.1, 0.24), and its least direct gap is 2.38 eV. Here k is in the reciprocal axes of the conventional cell."]}, "run_times": {"this_calculation": ["CAM-B3LYP single point (8 atoms, 50 k-points): 65 s on 16 vCPUs (Intel Xeon).", "The DFT code, double-range-separated hybrid single point with band energies (8 atoms, 50 k-points, bands at 5 k-points): 2.3 min on 16 vCPUs (Intel Xeon).", "Together these used 54 vCPU-minutes."]}}